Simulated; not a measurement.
{"material": "amorphous Si₀.₉Sc₀.₁O₁.₉₅ on monolayer WS₂", "family": "amorphous insulators on monolayer channels", "design": {"channel": "WS2", "host": "Si", "guest": "Sc", "share": 0.1, "nitrogen": 0}, "what": "one periodic stack of amorphous Si₀.₉Sc₀.₁O₁.₉₅ and monolayer WS₂, with two interfaces", "formula": "Sc4W12H8O88S24Si39", "method": "A stack is periodic, with one perfect trigonal prismatic sheet of 12 formula units between the two faces of a film of the insulator. The film was melted and quenched alone by the learned potential PET-MAD, with every mass set to 25 u, and four hydrogens on each face, which extra anions balance (two H₂O in an oxide). Restraints kept it within 21 Å, the anions apart, and each hydrogen on an anion near its face. That potential, with D3's dispersion, laid the sheet on the film and set the stack's height. Then r²SCAN+rVV10 relaxed its atoms for up to about eight steps at Γ, and r²SCAN at one other k-point lined up the sheet and the film's middle by the potentials at their atoms. The insulator's edges are medians over 6 cells of the glass alone, which PET-MAD quenched and r²SCAN relaxed. They are from PBE0 with 1/ε∞ of exact exchange, in one snapshot of PET-MAD's zero-point and 300 K vibrations. The sheet is cut from the 2H crystal, as r²SCAN+rVV10 relaxes that. Its edges are the free sheet's in HSE06, each moved as spin–orbit coupling moves r²SCAN's. The code is our DFT code, but for the crystal, the spin–orbit shifts and the glass's ε∞, which are VASP's.", "check_against_measurements": {"summary": "This method failed its check, against 20 barriers for holes by photoemission on MoS₂ and WS₂ of one or more layers. A change of insulator was 1.31 eV off (root mean square), where 0.5 was allowed and predicting no change gives 1.28. The values were 1.0 eV off, and the worst, one each of TiO₂ and ZnO, 2.5 eV. Three changes of channel on silica were 0.95 eV off, against 0.57. Six conduction edges by internal photoemission were from 0.4 eV too low to 1.4 eV too high. These figures are from before hydrogen was tethered to the anions in the melt. The channel's gap, which the barrier for electrons subtracts, is unchecked, as are the density, the permittivity and the bonds.", "properties": {}}, "caveats": ["The barriers rest on the dipoles of the film's faces, which the potential and the assumed amount of hydrogen set, and the standard errors leave that out. The potential feels no long-range field, and nothing keeps a film unpolarised. So a stack's barriers are for the film's middle, between faces whose own can differ by 2 eV. An insulator that is grown on a sheet may meet it quite differently, and its screening of the sheet's gap isn't included.", "A stack has a gap if r²SCAN gives it over 0.3 eV at its one k-point. The others are averaged in, and the mean is unsound if they are the majority.", "By our own rule, a cell is partly crystallised if its cations' strongest Bragg peak is over half a perfect crystal's. Glassy ones have 0.15 to 0.4 of it, and some lie between.", "The hybrid's gaps of these glasses can miss those of real films by about 2 eV either way. Silica's is 9.9 eV against a measured 8.9 (Afanas'ev and Stesmans, 2000).", "The quick quench leaves defects in some films, such as molecules of water, or silicon with under four anions."], "against_photoemission": "This very pair wasn't compared. In the check's SiO₂ on monolayer WS₂, the barrier for holes is 0.97 eV above one group's measured value. In the check's SiO₂ on multilayer WS₂, the insulator's conduction edge over the channel's valence edge is 0.59 eV above one group's measured value, and the barrier for holes is 0.85 eV above one group's measured value. This design may miss by another amount.", "this_stack": {"electron_barrier_ev": 3.671, "hole_barrier_ev": 3.364, "r2scan_gap_at_one_k_point_ev": 0.163}, "mean_of_all_stacks": {"electron_barrier_ev": 2.662, "hole_barrier_ev": 4.376, "percent_with_a_gap": 93.75}, "partly_crystallised": false, "strongest_bragg_peak_of_the_cations": 0.214, "closest_pair_across_without_hydrogen": {"atoms": "S–O", "angstrom": 2.82}, "hydrogens_on_no_anion": 0, "oxygens_with_two_or_more_hydrogens": 0, "silicons_with_under_four_anions": 1, "quench_ps": 13.8, "structure_from_learned_potential": {"lattice_angstrom": [[10.97, 0.0, 0.0], [-5.485, 9.5, 0.0], [0.0, 0.0, 27.498]], "sites_fractional": [["W", 0.1568, 0.6902, 0.063], ["S", 0.824, 0.3583, 0.0048], ["S", 0.823, 0.356, 0.1186], ["W", 0.3243, 0.0247, 0.0618], ["S", 0.9908, 0.6906, 0.0067], ["S", 0.9898, 0.691, 0.1196], ["W", 0.1566, 0.1906, 0.0621], ["S", 0.8236, 0.8568, 0.0058], ["S", 0.8242, 0.8591, 0.1193], ["W", 0.3234, 0.5252, 0.0627], ["S", 0.9902, 0.1901, 0.0049], ["S", 0.9902, 0.1915, 0.1181], ["W", 0.4898, 0.8572, 0.0625], ["S", 0.1572, 0.5248, 0.0056], ["S", 0.1556, 0.5231, 0.1194], ["W", 0.4915, 0.3577, 0.0626], ["S", 0.1569, 0.0243, 0.0057], ["S", 0.1582, 0.025, 0.1187], ["W", 0.6571, 0.6908, 0.0628], ["S", 0.3245, 0.3583, 0.0058], ["S", 0.3232, 0.3571, 0.1186], ["W", 0.8232, 0.024, 0.062], ["S", 0.4908, 0.6912, 0.0061], ["S", 0.4907, 0.6916, 0.1196], ["W", 0.6568, 0.1901, 0.0613], ["S", 0.3221, 0.8556, 0.006], ["S", 0.3238, 0.8596, 0.1189], ["W", 0.8233, 0.5238, 0.0625], ["S", 0.4901, 0.192, 0.0049], ["S", 0.4911, 0.1902, 0.1185], ["W", 0.9904, 0.8578, 0.0626], ["S", 0.6576, 0.5248, 0.0057], ["S", 0.657, 0.5237, 0.1195], ["W", 0.9901, 0.3572, 0.0617], ["S", 0.6563, 0.0225, 0.0047], ["S", 0.657, 0.0247, 0.1187], ["O", 0.7565, 0.7253, 0.8894], ["Si", 0.9077, 0.7342, 0.8843], ["O", 0.4326, 0.0011, 0.9075], ["O", 0.7658, 0.9751, 0.4663], ["Sc", 0.6999, 0.2116, 0.3414], ["O", 0.6433, 0.344, 0.6143], ["Si", 0.2099, 0.8761, 0.7261], ["Si", 0.4469, 0.8144, 0.2697], ["O", 0.5139, 0.1948, 0.2895], ["O", 0.5367, 0.8514, 0.7524], ["O", 0.4198, 0.5841, 0.3881], ["O", 0.2298, 0.3631, 0.434], ["O", 0.463, 0.5863, 0.7321], ["O", 0.4726, 0.3196, 0.2064], ["Si", 0.752, 0.5662, 0.3221], ["Si", 0.4517, 0.6927, 0.4317], ["Sc", 0.9984, 0.7997, 0.4775], ["O", 0.6547, 0.3552, 0.7963], ["Si", 0.4943, 0.6994, 0.7752], ["O", 0.1628, 0.7575, 0.7714], ["O", 0.8585, 0.983, 0.2929], ["O", 0.4328, 0.1974, 0.8497], ["O", 0.6587, 0.8139, 0.589], ["O", 0.6533, 0.532, 0.3686], ["Si", 0.1837, 0.3754, 0.6688], ["Si", 0.6425, 0.471, 0.6461], ["Si", 0.8403, 0.2389, 0.8873], ["O", 0.436, 0.9319, 0.3026], ["O", 0.8212, 0.7315, 0.3111], ["O", 0.1048, 0.7726, 0.3359], ["Si", 0.8644, 0.8849, 0.3345], ["O", 0.8547, 0.058, 0.5576], ["Si", 0.6563, 0.602, 0.4751], ["O", 0.8115, 0.68, 0.4531], ["O", 0.4326, 0.6114, 0.5567], ["O", 0.6131, 0.2805, 0.3884], ["O", 0.5841, 0.5636, 0.6223], ["O", 0.051, 0.419, 0.4715], ["O", 0.7765, 0.0382, 0.6462], ["O", 0.8404, 0.0601, 0.2059], ["Si", 0.8958, 0.0263, 0.5038], ["Si", 0.3904, 0.0345, 0.8544], ["O", 0.8837, 0.5839, 0.9018], ["O", 0.0124, 0.8661, 0.9184], ["O", 0.1225, 0.4391, 0.7105], ["O", 0.022, 0.1681, 0.4812], ["Si", 0.5876, 0.652, 0.5738], ["Si", 0.8056, 0.9513, 0.6036], ["O", 0.8237, 0.5539, 0.6471], ["Si", 0.1284, 0.5763, 0.4495], ["O", 0.738, 0.1912, 0.8385], ["Si", 0.764, 0.0245, 0.2588], ["O", 0.2983, 0.657, 0.4551], ["O", 0.9094, 0.9004, 0.6248], ["O", 0.7397, 0.1013, 0.3859], ["O", 0.9674, 0.4076, 0.8731], ["O", 0.4192, 0.3542, 0.7782], ["O", 0.6081, 0.8809, 0.253], ["Si", 0.3387, 0.615, 0.87], ["O", 0.5337, 0.8546, 0.4147], ["O", 0.8721, 0.5205, 0.3328], ["O", 0.9096, 0.4649, 0.5691], ["O", 0.2081, 0.3806, 0.533], ["O", 0.2719, 0.9958, 0.2493], ["O", 0.9673, 0.193, 0.8802], ["O", 0.2619, 0.4841, 0.6259], ["O", 0.2205, 0.9349, 0.8519], ["O", 0.2748, 0.7, 0.8976], ["O", 0.5569, 0.6722, 0.4675], ["O", 0.1554, 0.9668, 0.7605], ["Si", 0.2361, 0.5146, 0.2934], ["Si", 0.7051, 0.957, 0.4113], ["O", 0.852, 0.3106, 0.6495], ["O", 0.2255, 0.4546, 0.2395], ["O", 0.1869, 0.6027, 0.5615], ["Si", 0.5595, 0.3872, 0.3998], ["O", 0.8859, 0.378, 0.7666], ["Si", 0.5166, 0.3448, 0.8206], ["Si", 0.8919, 0.1898, 0.6653], ["Si", 0.3152, 0.4155, 0.3832], ["O", 0.6698, 0.6089, 0.5351], ["Si", 0.4363, 0.4274, 0.7258], ["O", 0.6406, 0.1353, 0.7493], ["Sc", 0.2811, 0.3117, 0.2235], ["O", 0.953, 0.9211, 0.5129], ["O", 0.3804, 0.9564, 0.7199], ["O", 0.3846, 0.6658, 0.2974], ["O", 0.3598, 0.6455, 0.8117], ["Si", 0.5044, 0.9799, 0.7574], ["O", 0.0494, 0.2397, 0.6446], ["Si", 0.7309, 0.2646, 0.7871], ["O", 0.1346, 0.8863, 0.4244], ["O", 0.1318, 0.8253, 0.6758], ["O", 0.1091, 0.5496, 0.3017], ["O", 0.6656, 0.4677, 0.2763], ["Si", 0.1405, 0.914, 0.3674], ["Si", 0.815, 0.4095, 0.6175], ["Si", 0.1187, 0.8534, 0.8053], ["O", 0.0885, 0.3368, 0.7987], ["O", 0.037, 0.741, 0.5657], ["O", 0.3778, 0.3359, 0.2856], ["O", 0.3461, 0.7876, 0.2214], ["Si", 0.6099, 0.6387, 0.8616], ["O", 0.0255, 0.9587, 0.3527], ["O", 0.4905, 0.6516, 0.8923], ["Si", 0.1305, 0.3301, 0.4802], ["Si", 0.0057, 0.3401, 0.7507], ["Si", 0.0422, 0.6065, 0.3411], ["O", 0.0745, 0.5748, 0.3959], ["O", 0.2924, 0.0336, 0.3462], ["O", 0.4544, 0.9807, 0.8128], ["O", 0.5735, 0.4398, 0.4564], ["O", 0.0591, 0.6408, 0.4885], ["O", 0.1091, 0.1286, 0.2136], ["O", 0.7498, 0.1507, 0.2813], ["O", 0.2942, 0.338, 0.6945], ["O", 0.3985, 0.33, 0.3823], ["Si", 0.3739, 0.038, 0.2971], ["Si", 0.2691, 0.5159, 0.5684], ["Sc", 0.9802, 0.7746, 0.6302], ["O", 0.5685, 0.426, 0.6986], ["O", 0.9116, 0.1883, 0.724], ["O", 0.6214, 0.7059, 0.8079], ["Si", 0.0751, 0.3493, 0.8568], ["O", 0.2296, 0.4478, 0.8788], ["O", 0.5616, 0.4732, 0.8579], ["Si", 0.0478, 0.608, 0.5479], ["O", 0.2174, 0.406, 0.3376], ["O", 0.7636, 0.8712, 0.3794], ["O", 0.9632, 0.768, 0.8278], ["Si", 0.5117, 0.3333, 0.2633], ["H", 0.1153, 0.0503, 0.2267], ["H", 0.2716, 0.9212, 0.2303], ["H", 0.2908, 0.69, 0.2119], ["H", 0.9408, 0.0847, 0.2087], ["H", 0.1071, 0.9186, 0.9058], ["H", 0.9355, 0.5407, 0.8886], ["H", 0.3362, 0.7988, 0.9053], ["H", 0.5283, 0.0569, 0.9188]]}, "structure_after_r2scan": {"lattice_angstrom": [[10.97, 0.0, 0.0], [-5.485, 9.5, 0.0], [0.0, 0.0, 27.498]], "sites_fractional": [["W", 0.1657, 0.702, 0.062], ["S", 0.8318, 0.367, 0.0035], ["S", 0.8318, 0.3678, 0.1182], ["W", 0.333, 0.0373, 0.0612], ["S", 0.9998, 0.7026, 0.0054], ["S", 0.9975, 0.7013, 0.1187], ["W", 0.1645, 0.2018, 0.0612], ["S", 0.8317, 0.8681, 0.0049], ["S", 0.8324, 0.8698, 0.1188], ["W", 0.3316, 0.5368, 0.0616], ["S", 0.998, 0.2011, 0.0041], ["S", 0.9984, 0.2028, 0.118], ["W", 0.4989, 0.8693, 0.0619], ["S", 0.1659, 0.5366, 0.0044], ["S", 0.1636, 0.534, 0.1185], ["W", 0.4991, 0.3684, 0.0616], ["S", 0.1655, 0.0357, 0.0047], ["S", 0.1661, 0.036, 0.118], ["W", 0.6663, 0.7017, 0.062], ["S", 0.3321, 0.3697, 0.0047], ["S", 0.3312, 0.3686, 0.1179], ["W", 0.8315, 0.0356, 0.0614], ["S", 0.4995, 0.7029, 0.0054], ["S", 0.499, 0.7026, 0.1188], ["W", 0.6664, 0.2023, 0.0605], ["S", 0.3311, 0.8677, 0.0055], ["S", 0.3325, 0.8704, 0.1185], ["W", 0.8318, 0.5349, 0.0611], ["S", 0.4989, 0.2034, 0.0039], ["S", 0.5006, 0.2025, 0.118], ["W", 0.9983, 0.8685, 0.0616], ["S", 0.665, 0.5356, 0.0045], ["S", 0.6658, 0.5342, 0.1187], ["W", 0.9976, 0.3678, 0.0606], ["S", 0.6655, 0.0354, 0.004], ["S", 0.6658, 0.0367, 0.1185], ["O", 0.7524, 0.7324, 0.8893], ["Si", 0.9056, 0.7473, 0.883], ["O", 0.4192, 0.0024, 0.9082], ["O", 0.7641, 0.9659, 0.4678], ["Sc", 0.6559, 0.1592, 0.3398], ["O", 0.6419, 0.3395, 0.6154], ["Si", 0.2081, 0.8788, 0.726], ["Si", 0.4494, 0.8178, 0.2729], ["O", 0.5026, 0.1899, 0.286], ["O", 0.5349, 0.8535, 0.7533], ["O", 0.421, 0.5746, 0.3889], ["O", 0.2287, 0.353, 0.433], ["O", 0.4624, 0.5888, 0.73], ["O", 0.4721, 0.3233, 0.2048], ["Si", 0.752, 0.5627, 0.3209], ["Si", 0.4485, 0.6785, 0.4336], ["Sc", 0.9973, 0.79, 0.4778], ["O", 0.6573, 0.3661, 0.7967], ["Si", 0.4915, 0.6988, 0.774], ["O", 0.158, 0.7635, 0.7723], ["O", 0.8566, 0.9832, 0.2962], ["O", 0.4338, 0.202, 0.8486], ["O", 0.6625, 0.8082, 0.5835], ["O", 0.65, 0.5232, 0.3669], ["Si", 0.1783, 0.3642, 0.6694], ["Si", 0.6456, 0.4692, 0.6468], ["Si", 0.8462, 0.2633, 0.889], ["O", 0.4459, 0.9441, 0.305], ["O", 0.8138, 0.7272, 0.3092], ["O", 0.1149, 0.773, 0.3372], ["Si", 0.8592, 0.8772, 0.3354], ["O", 0.8614, 0.0565, 0.5578], ["Si", 0.6535, 0.5862, 0.4749], ["O", 0.8101, 0.667, 0.454], ["O", 0.4303, 0.5996, 0.559], ["O", 0.6085, 0.2689, 0.3845], ["O", 0.5924, 0.5666, 0.6235], ["O", 0.0461, 0.4038, 0.4704], ["O", 0.7707, 0.0271, 0.6453], ["O", 0.8412, 0.0525, 0.207], ["Si", 0.8961, 0.0166, 0.504], ["Si", 0.3841, 0.0376, 0.8543], ["O", 0.8871, 0.598, 0.8995], ["O", 0.0084, 0.8797, 0.917], ["O", 0.1163, 0.4265, 0.7115], ["O", 0.0253, 0.1543, 0.4803], ["Si", 0.5883, 0.6431, 0.5726], ["Si", 0.8048, 0.9443, 0.6022], ["O", 0.8266, 0.5478, 0.6478], ["Si", 0.1251, 0.5627, 0.4496], ["O", 0.7314, 0.2057, 0.8447], ["Si", 0.7654, 0.0229, 0.2599], ["O", 0.2944, 0.6399, 0.4572], ["O", 0.9053, 0.8918, 0.6254], ["O", 0.7288, 0.0807, 0.3856], ["O", 0.9739, 0.423, 0.8711], ["O", 0.4208, 0.3628, 0.7789], ["O", 0.6085, 0.8791, 0.2551], ["Si", 0.3351, 0.6179, 0.8684], ["O", 0.5283, 0.8411, 0.4179], ["O", 0.8774, 0.5293, 0.3334], ["O", 0.9074, 0.4547, 0.5694], ["O", 0.2063, 0.3708, 0.5321], ["O", 0.2595, 0.9794, 0.2495], ["O", 0.9601, 0.2038, 0.8846], ["O", 0.2508, 0.4703, 0.6256], ["O", 0.2144, 0.9447, 0.8503], ["O", 0.2672, 0.7014, 0.8945], ["O", 0.5542, 0.6577, 0.4692], ["O", 0.1522, 0.9726, 0.7578], ["Si", 0.2399, 0.5193, 0.2948], ["Si", 0.6997, 0.9415, 0.413], ["O", 0.8488, 0.301, 0.6499], ["O", 0.239, 0.4718, 0.2395], ["O", 0.1846, 0.5926, 0.5609], ["Si", 0.5574, 0.377, 0.3971], ["O", 0.884, 0.3728, 0.7685], ["Si", 0.517, 0.352, 0.8211], ["Si", 0.8854, 0.1775, 0.6656], ["Si", 0.3143, 0.4075, 0.3822], ["O", 0.6631, 0.5878, 0.5351], ["Si", 0.4374, 0.4297, 0.7252], ["O", 0.6374, 0.1363, 0.7543], ["Sc", 0.2866, 0.3241, 0.2228], ["O", 0.9459, 0.9058, 0.5146], ["O", 0.3794, 0.9605, 0.7217], ["O", 0.3855, 0.6726, 0.3028], ["O", 0.3551, 0.6429, 0.8098], ["Si", 0.5004, 0.98, 0.7598], ["O", 0.0442, 0.2245, 0.6472], ["Si", 0.7279, 0.2696, 0.7901], ["O", 0.1349, 0.8828, 0.4256], ["O", 0.1322, 0.8217, 0.6756], ["O", 0.1094, 0.5487, 0.3014], ["O", 0.6697, 0.4637, 0.2745], ["Si", 0.1396, 0.9105, 0.3684], ["Si", 0.813, 0.4011, 0.6178], ["Si", 0.113, 0.8628, 0.8038], ["O", 0.079, 0.3227, 0.7998], ["O", 0.035, 0.73, 0.5658], ["O", 0.3842, 0.3462, 0.2844], ["O", 0.3443, 0.7876, 0.2257], ["Si", 0.6061, 0.6423, 0.8618], ["O", 0.0198, 0.9479, 0.3539], ["O", 0.4868, 0.6583, 0.8913], ["Si", 0.129, 0.3179, 0.4791], ["Si", 0.998, 0.328, 0.7512], ["Si", 0.0445, 0.6054, 0.3417], ["O", 0.0779, 0.5701, 0.3958], ["O", 0.2886, 0.0345, 0.346], ["O", 0.4481, 0.9765, 0.8151], ["O", 0.5713, 0.426, 0.4543], ["O", 0.0544, 0.627, 0.4883], ["O", 0.1168, 0.138, 0.2125], ["O", 0.7483, 0.1497, 0.2802], ["O", 0.2947, 0.3346, 0.6948], ["O", 0.3956, 0.32, 0.3802], ["Si", 0.3643, 0.0351, 0.2961], ["Si", 0.2657, 0.5045, 0.568], ["Sc", 0.9811, 0.7704, 0.6294], ["O", 0.5701, 0.4264, 0.6992], ["O", 0.9007, 0.177, 0.7248], ["O", 0.617, 0.7037, 0.8071], ["Si", 0.0741, 0.3524, 0.8569], ["O", 0.2293, 0.4495, 0.8778], ["O", 0.5592, 0.4767, 0.8599], ["Si", 0.0452, 0.5969, 0.5475], ["O", 0.2178, 0.4043, 0.337], ["O", 0.7575, 0.8552, 0.3812], ["O", 0.9569, 0.7817, 0.8261], ["Si", 0.5135, 0.3352, 0.2617], ["H", 0.1228, 0.0588, 0.2251], ["H", 0.2612, 0.9022, 0.2326], ["H", 0.2885, 0.6879, 0.2183], ["H", 0.9432, 0.0847, 0.2097], ["H", 0.1042, 0.9312, 0.9055], ["H", 0.9467, 0.5628, 0.8872], ["H", 0.3273, 0.7989, 0.904], ["H", 0.5108, 0.0628, 0.9221]]}, "definitions": "The barrier for holes is the channel's valence edge less the insulator's, and that for electrons is the insulator's conduction edge less the channel's. By our own rule, the glass's valence edge passes over one filled level for every 20 anions, which in oxides usually puts it 0.2 to 0.7 eV under the highest, and with nitrogen can put it further. Its conduction edge passes over up to as many empty levels that are spread over fewer than ten atoms.", "run_times": ["r²SCAN and HSE06 on the channel in our DFT code, 2 runs (3 to 12 atoms): 22 to 28 s each on 16 vCPUs (AMD EPYC, Intel Xeon).", "melt, quench and vibrations of the glass with PET-MAD, 6 runs (115 atoms): 929 to 3,135 s each on 4 vCPUs (AMD EPYC, Intel Xeon).", "r²SCAN relaxation of the glass in our DFT code, 6 runs (115 atoms): 183 to 496 s each on 16 vCPUs (AMD EPYC, Intel Xeon).", "levels of the glass in our DFT code, once with HSE06 and twice with dielectric-dependent PBE0, 6 runs (115 atoms): 244 to 432 s each on 16 vCPUs (AMD EPYC, Intel Xeon).", "melt and quench of the film with PET-MAD, 16 runs (139 atoms): 1,006 to 2,471 s each on 4 vCPUs (AMD EPYC, Intel Xeon).", "relaxation of the sheet on the film with PET-MAD and D3, 16 runs (175 atoms): 314 to 818 s each on 4 vCPUs (AMD EPYC, Intel Xeon).", "r²SCAN+rVV10 relaxation of the stack in our DFT code, 16 runs (175 atoms): 59 to 220 s each on 16 vCPUs (AMD EPYC, Intel Xeon)."]}